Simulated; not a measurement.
{"formula": "NaRuP2O7", "space_group": "C2", "property": "a calculation that gave no result", "of": {"calculation": "magnetocrystalline anisotropy", "settings": {"functional": "r2SCAN", "self-consistent": false}}, "method": {"name": "magnetocrystalline anisotropy, for the crystal as relaxed in r²SCAN", "program": "dft"}, "notes": ["The remaining notes are on the crystal's structure and ground state.", "r²SCAN can choose the wrong magnetic order, or give one to a crystal that really has none."], "caution": "The crystal's structure or ground state is in some doubt; see the notes after the results.", "structure": {"cell": {"a": 6.667, "b": 8.383, "c": 4.488, "beta": 101.25}, "sites": [["Na", "2a", 0, 0, 0], ["Ru", "2a", 0, 0.6191, 0], ["P", "4c", 0.2084, 0.2835, 0.4182], ["O", "2b", 0, 0.215, 0.5], ["O", "4c", 0.1388, 0.7966, 0.2816], ["O", "4c", 0.174, 0.4441, 0.2665], ["O", "4c", 0.2402, 0.6509, 0.7878]], "relaxed_in": "r²SCAN", "starting_structure": "a calculated one from the Open Quantum Materials Database"}, "ground_state": {"method": "r²SCAN", "program": "dft", "energy_above_hull_meV_per_atom": 35, "magnetic_order": "ferromagnetic", "kind_of_order_is_decided_in_this_method": false}, "notes_on_the_results": {"notes": ["The anisotropy is not settled, since second variation couldn't be solved, and self-consistent runs alone aren't made for an order of so low a symmetry. The finest k-mesh has 128 points, with a smearing of 0.05 eV.", "The remaining notes are on the crystal's structure and ground state.", "The magnetic order is undecided, since the lowest states are too close to rank with confidence.", "The gap depends on the order: in r²SCAN and on the same k-points, another state, with opposed spins and no net moment, has a gap that is 0.14 eV wider.", "Without a U, the gap in r²SCAN of a compound with moments on an open d shell can be several times too narrow.", "The ground state leaves out spin–orbit coupling, which is strong on Ru, and can change or remove the moments, and with them the order and any gap."]}, "run_times": {"this_calculation": ["r²SCAN single point with force-theorem magnetic anisotropy, stopped by an error (11 atoms, 128 k-points, spin-polarised): 19 s on 16 vCPUs (AMD EPYC).", "r²SCAN single point (11 atoms, 128 k-points, spin-polarised): 29 s on 4 vCPUs (AMD EPYC).", "pymatgen, Ewald sums of magnetic dipoles: 1 s on 4 vCPUs (AMD EPYC).", "Together these used 7.1 vCPU-minutes."]}}